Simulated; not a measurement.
{"formula": "C26H16F8P2", "space_group": "P-1", "property": "effective masses", "method": {"name": "r²SCAN+rVV10 without spin–orbit coupling or phonons, as the bare bands' conductivity masses, averaged over each edge's carriers at 300 K", "program": "The DFT code and BoltzTraP2 26.3.1"}, "notes": ["A carrier's mass is the harmonic mean over directions.", "The distance to the next band is the least at one k-point, among the states within 0.1 eV of the edge.", "Values are capped at 50 mₑ. A heavier mass is only rough, and the interpolation's noise can make it far too light.", "Coordinates of k are in the reciprocal axes of the conventional cell.", "The remaining notes are on the crystal's structure and ground state.", "In a crystal of molecules, the gap in r²SCAN+rVV10 was typically 35 to 45% narrower than by G₀W₀ in our tests."], "caution": "The crystal's structure or ground state is in some doubt; see the notes after the results.", "values": {"electron_mass_mₑ": 6.6, "electron_masses_by_direction_mₑ": {"along [1−10]": 3.6, "at 13° from [110]": 9.1, "normal to the ab plane": 15}, "electron_density_of_states_mass_mₑ": 7.1, "effective_density_of_conduction_states_at_300_K_per_cm3": 4.8e+20, "conduction_bottom_at": "zone-boundary point k = (0.5, 0.5, −0.5)", "distance_to_the_next_conduction_band_eV": 0.01, "hole_mass_mₑ": 4.0, "hole_masses_by_direction_mₑ": {"at 2° from a": 1.4, "at 15° from [011]": 23, "at 8° from [01−1]": "over 50"}, "hole_density_of_states_mass_mₑ": 6.7, "effective_density_of_valence_states_at_300_K_per_cm3": 4.4e+20, "valence_top_at": "Γ", "distance_to_the_next_valence_band_eV": 0.47}, "structure": {"cell": {"a": 7.203, "b": 8.954, "c": 9.18, "alpha": 111.54, "beta": 97.36, "gamma": 96.13}, "sites": [["C", "2i", 0.0055, 0.29, 0.0211], ["C", "2i", 0.0063, 0.9577, 0.199], ["C", "2i", 0.0901, 0.8649, 0.0773], ["C", "2i", 0.1699, 0.0907, 0.7695], ["C", "2i", 0.1825, 0.3461, 0.9984], ["C", "2i", 0.2013, 0.6332, 0.4568], ["C", "2i", 0.2599, 0.2456, 0.8758], ["C", "2i", 0.2151, 0.4793, 0.4532], ["C", "2i", 0.2628, 0.7762, 0.5919], ["C", "2i", 0.292, 0.4652, 0.5931], ["C", "2i", 0.347, 0.7537, 0.7262], ["C", "2i", 0.3601, 0.6027, 0.7315], ["C", "2i", 0.4755, 0.051, 0.5802], ["H", "2i", 0.0576, 0.6322, 0.8842], ["H", "2i", 0.1634, 0.3741, 0.344], ["H", "2i", 0.2266, 0.9138, 0.0612], ["H", "2i", 0.2599, 0.4663, 0.0737], ["H", "2i", 0.2981, 0.3453, 0.594], ["H", "2i", 0.4248, 0.9509, 0.3206], ["H", "2i", 0.4822, 0.1775, 0.5927], ["H", "2i", 0.4229, 0.5945, 0.8413], ["P", "2i", 0.2278, 0.97, 0.5771], ["F", "2i", 0.1017, 0.1073, 0.2958], ["F", "2i", 0.1225, 0.6453, 0.3209], ["F", "2i", 0.434, 0.3047, 0.8591], ["F", "2i", 0.4198, 0.8866, 0.859]], "relaxed_in": "r²SCAN+rVV10", "starting_structure": "a measured one from the Crystallography Open Database"}, "ground_state": {"method": "r²SCAN+rVV10", "program": "dft", "energy_above_hull_meV_per_atom": 321, "magnetic_order": "none"}, "notes_on_the_results": {"notes": ["Holes, whose edge lies at Γ: 1.44 mₑ at 2° from a, 23.1 at 15° from [011] and 130 at 8° from [01−1], with a harmonic mean of 4.03. Their density-of-states mass, with all bands and valleys, is 6.74 mₑ. At the edge's own wavevector, the next band lies 0.68 eV lower. Among the states within 0.1 eV of the edge, that vertical distance falls to about 0.47 eV.", "The remaining notes are on the crystal's structure and ground state.", "The crystal's relaxation moved far from the starting structure.", "Its volume ends 10% smaller and its cell's c ends 7% shorter than in the measured structure from which it began. The calculation leaves out thermal and zero-point expansion."], "on_the_method": {"known_error": "We have no test on crystals of molecules or on bands as narrow as its electrons' and holes', whose masses depend strongly on the functional, and whose real carriers often hop as small polarons."}}, "run_times": {"this_property": ["r²SCAN+rVV10 single point with band energies, 6 runs (52 atoms, 24 k-points): from 15 s (bands at 61 k-points) to 87 s (bands at 320 k-points) on 16 vCPUs, summing to 3.2 min.", "BoltzTraP2, band interpolation and Boltzmann transport (52 atoms, 6 bands, 333 irreducible k-points): 7 s on 4 vCPUs (Intel Xeon).", "Together these used 51 vCPU-minutes."]}}